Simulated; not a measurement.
{"formula": "In2USnBr8", "space_group": "P-1", "property": "electric field gradients and quadrupole couplings", "method": {"name": "r²SCAN+U (U = 1 eV on uranium)", "program": "dft", "known_error": "In our tests on 74 crystals, none a known magnet or with a U, 83 quadrupole couplings lay typically 10% from the measured ones, but small ones can be far off, and in four salts with nearly degenerate d orbitals Fe's Mössbauer splittings were mostly 1.6 to 3 times too large."}, "notes": ["The gradients are for atoms at rest. Vzz is the tensor's principal value of largest size. A coupling is the size of eQVzz/h, for the isotope's tabulated quadrupole moment Q (Stone, IAEA, INDC(NDS)-0833, 2021). A site's number counts its element's sites in the structure's order.", "Spin–orbit coupling is left out, which can move the gradients at and beside In, U and Sn. In our tests it moved some heavy elements' by next to nothing, and Bi's in Bi₂Se₃ by over half.", "The gradients are those of the magnetic state, whose order, uneven filling of the orbitals or slight distortion can give a site a gradient or an asymmetry that the structure's symmetry forbids. Where it makes a site's atoms differ, the largest is given. An NQR line leaves out the hyperfine field of that order, which would split it.", "The remaining notes are on the crystal's structure and ground state.", "The ground state's moments on uranium are the spins alone, without the orbital moments that spin–orbit coupling brings. The real moments on uranium, and their order, may be quite different, or they may vanish.", "In our tests on UO₂, CeO₂ and CeF₃, the gap in r²SCAN+U was about 1 to 3 eV too narrow (against the measured gaps in Chen and Kaltsoyannis, J. Phys. Chem. C 126, 11426, 2022; Lukens et al., Chemical Science, 2023; and Itoh et al., Journal of Luminescence, 2009).", "r²SCAN+U can choose the wrong magnetic order, or give one to a crystal that really has none."], "caution": "Some of these results are doubtful; see the notes after them.", "structure": {"cell": {"a": 7.238, "b": 8.035, "c": 8.794, "alpha": 75.48, "beta": 73.11, "gamma": 74.02}, "sites": [["In", "2i", 0.4347, 0.3755, 0.7688], ["U", "1a", 0, 0, 0], ["Sn", "1b", 0, 0, 0.5], ["Br", "2i", 0.1785, 0.6498, 0.0525], ["Br", "2i", 0.2198, 0.6335, 0.5255], ["Br", "2i", 0.2495, 0.071, 0.1594], ["Br", "2i", 0.2562, 0.0623, 0.6872]], "relaxed_in": "r²SCAN+U (U = 1 eV on uranium)", "starting_structure": "a calculated one from the Alexandria database"}, "values": {"sites": {"In": {"Vzz_1e21_V_per_m2": 6.25, "asymmetry": 0.71, "isotope": "115In", "quadrupole_coupling_size_MHz": 117, "highest_NQR_line_MHz": 18.6}, "U": {"Vzz_1e21_V_per_m2": null}, "Sn": {"Vzz_1e21_V_per_m2": -7.87, "asymmetry": 0.4}, "Br1": {"Vzz_1e21_V_per_m2": 8.74, "asymmetry": 0.45, "Vzz_axis": "towards a neighbouring U", "isotope": "79Br", "quadrupole_coupling_size_MHz": 65.2, "highest_NQR_line_MHz": 33.7}, "Br2": {"Vzz_1e21_V_per_m2": 14.4, "asymmetry": 0.82, "Vzz_axis": "towards a neighbouring Sn", "isotope": "79Br", "quadrupole_coupling_size_MHz": 107, "highest_NQR_line_MHz": 59.4}, "Br3": {"Vzz_1e21_V_per_m2": -11.3, "asymmetry": 0.68, "Vzz_axis": "at 90° to its shortest bond (to U)", "isotope": "79Br", "quadrupole_coupling_size_MHz": 84.5, "highest_NQR_line_MHz": 45.4}, "Br4": {"Vzz_1e21_V_per_m2": -14.4, "asymmetry": 0.57, "Vzz_axis": "at 89° to its shortest bond (to U)", "isotope": "79Br", "quadrupole_coupling_size_MHz": 107, "highest_NQR_line_MHz": 56.4}}}, "ground_state": {"method": "r²SCAN+U", "program": "dft", "energy_above_hull_meV_per_atom": 65, "magnetic_order": "ferromagnetic", "kind_of_order_is_decided_in_this_method": false}, "notes_on_the_results": {"notes": ["In 10²¹ V/m², Vzz comes out as +4.88 (asymmetry 0.97) at U. That isn't given as a value, since the f shell may be partly filled, and this calculation can't be relied on for which of its orbitals are filled.", "By Löwdin's projections, Br2's p orbital along the axis of Vzz holds 1.69 electrons, and the two across it 1.85 each on average; Br3's p orbital along the axis of Vzz holds 1.84 electrons, and the two across it 1.72 each on average; Br4's p orbital along the axis of Vzz holds 1.86 electrons, and the two across it 1.72 each on average. These counts move charge from anions to cations, so they compare only between sites with like neighbours, and to about 0.03 electron. In our tests an imbalance of under 0.2 electron followed the gradient poorly.", "Where the asymmetry is near 1, Vzz's sign and axis say little.", "The remaining notes are on the crystal's structure and ground state.", "The crystal's relaxation moved far from the starting structure.", "The crystal's relaxation began in space group P2/m with 12 atoms in the primitive cell, and didn't keep that symmetry.", "The magnetic order is undecided, since the lowest states are too close to rank with confidence.", "The electrons with a U may settle in several states, and this is the lowest that a search found in this cell. An order of f orbitals can distort a crystal far more here than it really does."]}, "run_times": {"this_property": ["r²SCAN+U single point with electric field gradients (12 atoms, 96 k-points, spin-polarised): 1.8 min on 16 vCPUs (Intel Xeon).", "r²SCAN+U single point (12 atoms, 96 k-points, spin-polarised): 2.1 min on 16 vCPUs (Intel Xeon).", "Together these used 61 vCPU-minutes."]}}